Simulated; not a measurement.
{"formula": "VP", "space_group": "I4_1md", "property": "relaxed structure and formation energy", "method": {"name": "r²SCAN", "program": "dft", "known_error": "On compounds other than oxides and halides in our tests, it missed measured formation enthalpies by 0.06 eV per atom and volumes by 1.6% on average. Its competing phases and elements may have used any of our builds. Put on one zero, their energies agreed within 0.13 meV per atom in nine of ten, but about one magnetic run in fifty ended in another state."}, "notes": ["A learned potential took the relaxation's first steps, and DFT finished it. No distortion of lower symmetry was looked for, except any that an order of spins or orbitals brings, so the crystal may be unstable against one.", "The hull is built from a list of measured and predicted phases of these elements, in the same method. Most of those were relaxed by a learned potential and then loosely by DFT, which in a few left the potential's cell as it was.", "In our tests the cohesive energies of 22 transition metals missed by 0.4 eV per atom on average, and a compound carries its elements' errors in proportion.", "The formation energy is relative to bcc V and black P (measured enthalpies usually start from red P or else from white P, which lies higher)."], "caution": "Some of these results are doubtful; see the notes after them.", "structure": {"cell": {"a": 3.154, "c": 10.592}, "sites": [["V", "4a", 0, 0, 0], ["P", "4a", 0, 0, 0.4178]], "relaxed_in": "r²SCAN", "before_relaxation": {"source": "a calculated one from the Open Quantum Materials Database", "space_group": "I4_1md", "cell": {"a": 3.163, "c": 10.594}, "sites": [["V", "4a", 0, 0, 0], ["P", "4a", 0, 0, 0.4182]]}}, "values": {"formation_energy_eV_per_atom": -0.89, "energy_above_hull_meV_per_atom": 28, "cohesive_energy_eV_per_atom": 4.92, "band_gap_eV": 0.0, "states_at_fermi_level_per_eV_per_atom": 0.13, "unenhanced_sommerfeld_coefficient_mJ_per_K2_per_mol_of_atoms": 0.3, "density_g_per_cm3": 5.16, "volume_Å3_per_atom": 13.17, "magnetic_order": "none", "dimensions_of_bonding": 3, "is_polar": true, "nearest_neighbours_Å": {"V–P": 2.38}, "neighbours": {"V": "6 P (2 at 2.38 and 4 at 2.39 Å) and 8 V (4 at 3.08 and 4 at 3.15 Å) [VP₆ trigonal prism]", "P": "6 V (2 at 2.38 and 4 at 2.39 Å)"}, "lowest_mixture_of_other_formulas": [{"formula": "V4P3", "space_group": "Cmcm", "share_of_atoms": 0.7, "formation_energy_eV_per_atom": -0.933, "structure_is_from": "the Materials Project"}, {"formula": "VP2", "space_group": "C2/m", "share_of_atoms": 0.3, "formation_energy_eV_per_atom": -0.66, "structure_is_from": "the Materials Project"}], "energy_above_that_mixture_meV_per_atom": -39}, "measured": ["Measured on VP (P63/mmc): density 5 g/cm³ (X-ray).", "Measured on VP (hexagonal, P63/mmc): density 4.7 g/cm³.", "Measured on VP (P63/mmc): formation enthalpy -255.2 kJ/mol (298 K).", "Measured on VP (P63/mmc): volume 13.62 Å³/atom (diffraction)."], "notes_on_the_results": {"notes": ["The states at the Fermi level are averaged over about 0.1 eV. Its bands overlap so little that this average may be what gives it most of them, so they and the Sommerfeld coefficient are only rough.", "Through its 6 P, V shares faces with 2 V, edges with 6 V, and corners with 12 V (V–P–V 135 to 137°).", "The crystal lies 28 meV per atom above another structure of this formula, a measured one (COD 1539250) in space group P6_3/mmc. That structure has a formation energy of −0.918 eV per atom and 14.0 Å³ per atom, and is listed with 4 atoms in its primitive cell. On its own mesh of k-points, that structure's gap is zero in r²SCAN (a full calculation may find another magnetic order, and a gap that differs by about 1 eV).", "The relaxed crystal is itself among the listed phases, one built by analogy with a form of NbP.", "No lower state came from starting with parallel or opposed spins.", "It has no gap, as the valence and conduction bands overlap, by at least 0.14 eV.", "Its bands, in r²SCAN, touch or overlap only slightly, and that functional can close a real gap."]}, "run_times": {"relaxation_and_ground_state": ["The learned potential PET-OMat, first guess at the structure, which DFT may not use (4 atoms): 7 s on 4 vCPUs (Intel Xeon).", "r²SCAN single point, 9 runs: from 6 s (4 atoms, 147 k-points, spin-polarised) to 27 s (8 atoms, 288 k-points, spin-polarised, light settings) on 4 vCPUs (Intel Xeon), summing to 2.3 min.", "r²SCAN relaxation (4 atoms, 800 k-points, 5 steps): 9 s on 4 vCPUs (Intel Xeon).", "r²SCAN relaxation (4 atoms, 3,969 k-points, 4 steps): 18 s on 16 vCPUs (Intel Xeon).", "r²SCAN single point with band energies, 3 runs (4 atoms, 972 k-points): from 9 s (bands at 22 k-points) to 21 s (bands at 349 k-points) on 4 vCPUs (Intel Xeon), summing to 43 s.", "r²SCAN single point with band energies (4 atoms, 972 k-points, bands at 1,186 k-points): 9 s on 16 vCPUs (Intel Xeon).", "Together these used 20 vCPU-minutes."]}}